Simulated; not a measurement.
{"material": "amorphous AlN on monolayer WSe₂", "family": "amorphous insulators on monolayer channels", "design": {"channel": "WSe2", "host": "Al", "guest": null, "share": 0.4, "nitrogen": 1}, "what": "one periodic stack of amorphous AlN and monolayer WSe₂, with two interfaces", "formula": "Al85W12H8N87OSe24", "method": "A stack is periodic, with one perfect trigonal prismatic sheet of 12 formula units between the two faces of a film of the insulator. The film was melted and quenched alone by the learned potential PET-MAD, with every mass set to 25 u, and four hydrogens on each face, which extra anions balance (two H₂O in an oxide). Restraints kept it within 21 Å, the anions apart, and each hydrogen on an anion near its face. That potential, with D3's dispersion, laid the sheet on the film and set the stack's height. Then r²SCAN+rVV10 relaxed its atoms for up to about eight steps at Γ, and r²SCAN at one other k-point lined up the sheet and the film's middle by the potentials at their atoms. The insulator's edges are medians over 6 cells of the glass alone, which PET-MAD quenched and r²SCAN relaxed. They are from PBE0 with 1/ε∞ of exact exchange, in one snapshot of PET-MAD's zero-point and 300 K vibrations. The sheet is cut from the 2H crystal, as r²SCAN+rVV10 relaxes that. Its edges are the free sheet's in HSE06, each moved as spin–orbit coupling moves r²SCAN's. The code is our DFT code, but for the crystal, the spin–orbit shifts and the glass's ε∞, which are VASP's.", "check_against_measurements": {"summary": "This method failed its check, against 20 barriers for holes by photoemission on MoS₂ and WS₂ of one or more layers. A change of insulator was 1.31 eV off (root mean square), where 0.5 was allowed and predicting no change gives 1.28. The values were 1.0 eV off, and the worst, one each of TiO₂ and ZnO, 2.5 eV. Three changes of channel on silica were 0.95 eV off, against 0.57. Six conduction edges by internal photoemission were from 0.4 eV too low to 1.4 eV too high. These figures are from before hydrogen was tethered to the anions in the melt. The channel's gap, which the barrier for electrons subtracts, is unchecked, as are the density, the permittivity and the bonds.", "properties": {}}, "caveats": ["The barriers rest on the dipoles of the film's faces, which the potential and the assumed amount of hydrogen set, and the standard errors leave that out. The potential feels no long-range field, and nothing keeps a film unpolarised. So a stack's barriers are for the film's middle, between faces whose own can differ by 2 eV. An insulator that is grown on a sheet may meet it quite differently, and its screening of the sheet's gap isn't included.", "A stack has a gap if r²SCAN gives it over 0.3 eV at its one k-point. The others are averaged in, and the mean is unsound if they are the majority.", "By our own rule, a cell is partly crystallised if its cations' strongest Bragg peak is over half a perfect crystal's. Glassy ones have 0.15 to 0.4 of it, and some lie between.", "The hybrid's gaps of these glasses can miss those of real films by about 2 eV either way. Silica's is 9.9 eV against a measured 8.9 (Afanas'ev and Stesmans, 2000).", "The quick quench leaves defects in some films, such as molecules of water, or silicon with under four anions."], "this_stack": {"electron_barrier_ev": 0.336, "hole_barrier_ev": 1.54, "r2scan_gap_at_one_k_point_ev": 1.641}, "mean_of_all_stacks": {"electron_barrier_ev": 0.89, "hole_barrier_ev": 0.985, "percent_with_a_gap": 100.0}, "partly_crystallised": false, "strongest_bragg_peak_of_the_cations": 0.253, "closest_pair_across_without_hydrogen": {"atoms": "Se–N", "angstrom": 2.84}, "hydrogens_on_no_anion": 0, "oxygens_with_two_or_more_hydrogens": 0, "quench_ps": 14.7, "structure_from_learned_potential": {"lattice_angstrom": [[11.424, 0.0, 0.0], [-5.712, 9.894, 0.0], [0.0, 0.0, 26.665]], "sites_fractional": [["W", 0.1624, 0.6738, 0.0595], ["Se", 0.8297, 0.3403, 0.9969], ["Se", 0.8298, 0.3403, 0.1219], ["W", 0.3294, 0.0084, 0.0593], ["Se", 0.9966, 0.6724, 0.9962], ["Se", 0.9961, 0.6748, 0.1213], ["W", 0.1626, 0.1731, 0.0582], ["Se", 0.8289, 0.8405, 0.9957], ["Se", 0.8307, 0.8426, 0.1207], ["W", 0.3303, 0.5092, 0.0588], ["Se", 0.9964, 0.1741, 0.9959], ["Se", 0.9974, 0.1727, 0.1215], ["W", 0.498, 0.8422, 0.0596], ["Se", 0.1607, 0.506, 0.9975], ["Se", 0.1631, 0.507, 0.1217], ["W", 0.4984, 0.342, 0.0588], ["Se", 0.1638, 0.0071, 0.9957], ["Se", 0.1603, 0.0051, 0.1199], ["W", 0.6644, 0.6745, 0.0591], ["Se", 0.3312, 0.3418, 0.9964], ["Se", 0.3305, 0.3435, 0.1193], ["W", 0.8296, 0.008, 0.0584], ["Se", 0.4993, 0.6758, 0.9975], ["Se", 0.4972, 0.6746, 0.1216], ["W", 0.6634, 0.174, 0.0594], ["Se", 0.3299, 0.8422, 0.9981], ["Se", 0.3296, 0.8413, 0.1217], ["W", 0.83, 0.5072, 0.0593], ["Se", 0.4973, 0.1745, 0.9967], ["Se", 0.4963, 0.1751, 0.1218], ["W", 0.9953, 0.8395, 0.0577], ["Se", 0.6648, 0.508, 0.9964], ["Se", 0.6638, 0.5083, 0.1218], ["W", 0.9954, 0.3391, 0.0595], ["Se", 0.6625, 0.008, 0.9961], ["Se", 0.6645, 0.0081, 0.1218], ["Al", 0.3374, 0.156, 0.8206], ["N", 0.0024, 0.6712, 0.6524], ["N", 0.3959, 0.5412, 0.3108], ["N", 0.8524, 0.5032, 0.4937], ["N", 0.7949, 0.7827, 0.7504], ["N", 0.5033, 0.3175, 0.6476], ["N", 0.938, 0.0958, 0.2754], ["N", 0.5857, 0.0597, 0.8199], ["Al", 0.9455, 0.1946, 0.4002], ["Al", 0.6332, 0.0828, 0.531], ["Al", 0.8615, 0.3936, 0.3664], ["Al", 0.4239, 0.1616, 0.5091], ["Al", 0.4487, 0.9251, 0.4729], ["N", 0.0968, 0.8465, 0.7465], ["N", 0.6145, 0.4985, 0.5574], ["N", 0.4542, 0.3134, 0.4768], ["N", 0.0251, 0.0849, 0.7288], ["N", 0.03, 0.8613, 0.4907], ["Al", 0.9745, 0.9094, 0.7539], ["N", 0.1244, 0.4384, 0.8458], ["Al", 0.7858, 0.6044, 0.2545], ["N", 0.894, 0.1332, 0.8428], ["Al", 0.2145, 0.0467, 0.6223], ["Al", 0.8746, 0.5539, 0.8252], ["N", 0.3303, 0.1625, 0.7433], ["N", 0.8992, 0.7785, 0.2374], ["Al", 0.2043, 0.9264, 0.5147], ["Al", 0.9511, 0.5061, 0.626], ["N", 0.5864, 0.2141, 0.5446], ["Al", 0.8732, 0.8991, 0.2734], ["N", 0.5904, 0.0728, 0.6444], ["N", 0.1589, 0.0394, 0.406], ["N", 0.3035, 0.3764, 0.5603], ["N", 0.909, 0.1587, 0.6512], ["Al", 0.4076, 0.9294, 0.8127], ["Al", 0.7883, 0.7701, 0.8251], ["Al", 0.4221, 0.5157, 0.7274], ["N", 0.8673, 0.5515, 0.7462], ["N", 0.6586, 0.5693, 0.4166], ["N", 0.6218, 0.8171, 0.389], ["Al", 0.2146, 0.1826, 0.363], ["N", 0.461, 0.0483, 0.3635], ["Al", 0.4707, 0.7028, 0.8457], ["N", 0.3555, 0.7437, 0.8089], ["N", 0.2525, 0.3986, 0.7552], ["N", 0.5507, 0.4709, 0.7479], ["Al", 0.8004, 0.1477, 0.2933], ["N", 0.7968, 0.123, 0.5593], ["Al", 0.494, 0.4343, 0.3057], ["Al", 0.7341, 0.6041, 0.7324], ["Al", 0.8142, 0.3721, 0.753], ["Al", 0.4529, 0.4143, 0.5266], ["N", 0.0107, 0.9337, 0.6257], ["Al", 0.2919, 0.9743, 0.4024], ["Al", 0.0755, 0.6663, 0.3964], ["Al", 0.9379, 0.3057, 0.8255], ["N", 0.898, 0.051, 0.4465], ["Al", 0.9788, 0.9155, 0.5549], ["N", 0.3461, 0.0046, 0.4698], ["Al", 0.5587, 0.6673, 0.654], ["N", 0.9229, 0.3396, 0.3097], ["Al", 0.505, 0.2955, 0.7222], ["Al", 0.4844, 0.876, 0.3785], ["N", 0.1158, 0.5724, 0.441], ["N", 0.2386, 0.1397, 0.2098], ["Al", 0.1985, 0.2091, 0.7526], ["N", 0.6749, 0.3156, 0.3893], ["Al", 0.8967, 0.1462, 0.7244], ["Al", 0.7198, 0.014, 0.8228], ["N", 0.6358, 0.2487, 0.7407], ["Al", 0.1948, 0.1925, 0.5587], ["Al", 0.0754, 0.9258, 0.3479], ["Al", 0.3176, 0.1096, 0.2634], ["N", 0.0269, 0.3401, 0.5229], ["Al", 0.7723, 0.9269, 0.3506], ["N", 0.8943, 0.5739, 0.3789], ["N", 0.4154, 0.9295, 0.7315], ["Al", 0.5137, 0.2332, 0.3535], ["Al", 0.4206, 0.9305, 0.6584], ["Al", 0.7099, 0.9289, 0.4506], ["Al", 0.2521, 0.7847, 0.301], ["Al", 0.628, 0.2401, 0.8227], ["Al", 0.1979, 0.4586, 0.5505], ["Al", 0.1232, 0.1653, 0.2491], ["N", 0.6495, 0.1318, 0.2652], ["Al", 0.6654, 0.8322, 0.7527], ["N", 0.1566, 0.6109, 0.2735], ["Al", 0.8902, 0.7457, 0.6339], ["N", 0.1663, 0.3445, 0.2552], ["N", 0.2837, 0.9764, 0.8277], ["Al", 0.6601, 0.2943, 0.257], ["N", 0.3228, 0.6276, 0.5264], ["Al", 0.256, 0.3883, 0.8266], ["N", 0.9755, 0.907, 0.8286], ["N", 0.6514, 0.8239, 0.8278], ["Al", 0.2723, 0.9797, 0.7284], ["N", 0.273, 0.9553, 0.6568], ["N", 0.3906, 0.5304, 0.4289], ["Al", 0.7126, 0.4032, 0.5402], ["N", 0.2744, 0.0836, 0.5553], ["N", 0.6415, 0.7661, 0.4928], ["Al", 0.3634, 0.7446, 0.7403], ["N", 0.8122, 0.4614, 0.2454], ["N", 0.3184, 0.7537, 0.6289], ["N", 0.7122, 0.6357, 0.661], ["N", 0.1848, 0.6122, 0.7176], ["Al", 0.5654, 0.4652, 0.8217], ["N", 0.7405, 0.5959, 0.8365], ["N", 0.4, 0.326, 0.3653], ["N", 0.0362, 0.0853, 0.528], ["Al", 0.2515, 0.5186, 0.2698], ["Al", 0.2925, 0.622, 0.4544], ["N", 0.4332, 0.5177, 0.8469], ["N", 0.5049, 0.2888, 0.8382], ["N", 0.0882, 0.46, 0.6143], ["N", 0.5071, 0.7128, 0.7193], ["N", 0.197, 0.204, 0.8273], ["N", 0.1952, 0.1958, 0.6329], ["Al", 0.0372, 0.0073, 0.4584], ["Al", 0.5304, 0.7245, 0.3133], ["N", 0.3388, 0.6794, 0.8986], ["N", 0.7264, 0.0155, 0.7439], ["O", 0.5949, 0.7345, 0.5909], ["N", 0.8607, 0.7312, 0.5641], ["Al", 0.1956, 0.6369, 0.847], ["N", 0.4361, 0.8205, 0.3133], ["Al", 0.3056, 0.7614, 0.559], ["N", 0.6351, 0.0421, 0.4609], ["Al", 0.975, 0.485, 0.2672], ["N", 0.1729, 0.0801, 0.3051], ["Al", 0.1229, 0.4436, 0.7427], ["N", 0.48, 0.9023, 0.5401], ["N", 0.9481, 0.3177, 0.7502], ["Al", 0.7799, 0.6537, 0.3584], ["N", 0.7811, 0.0929, 0.3607], ["N", 0.1686, 0.8231, 0.3587], ["N", 0.4963, 0.2713, 0.2825], ["Al", 0.5981, 0.0713, 0.7413], ["Al", 0.9586, 0.2801, 0.5921], ["Al", 0.6546, 0.478, 0.6257], ["N", 0.8866, 0.8484, 0.3448], ["N", 0.1475, 0.7687, 0.5543], ["N", 0.6918, 0.8536, 0.2841], ["Al", 0.0195, 0.0812, 0.8415], ["N", 0.7716, 0.4035, 0.6097], ["N", 0.3799, 0.5138, 0.6573], ["Al", 0.5117, 0.7583, 0.5372], ["Al", 0.1682, 0.7879, 0.6261], ["N", 0.0569, 0.6702, 0.8392], ["Al", 0.691, 0.6838, 0.5468], ["Al", 0.7588, 0.4846, 0.4299], ["N", 0.814, 0.3652, 0.8271], ["Al", 0.2471, 0.5786, 0.6531], ["N", 0.8849, 0.3055, 0.424], ["Al", 0.0474, 0.2798, 0.3063], ["Al", 0.0256, 0.087, 0.6575], ["Al", 0.4925, 0.0031, 0.2943], ["N", 0.1247, 0.2855, 0.3697], ["Al", 0.3542, 0.3549, 0.63], ["N", 0.3277, 0.9499, 0.2613], ["Al", 0.1066, 0.8454, 0.8212], ["Al", 0.9285, 0.1515, 0.5083], ["Al", 0.9655, 0.6908, 0.5196], ["Al", 0.7405, 0.073, 0.6245], ["Al", 0.5751, 0.6706, 0.4317], ["Al", 0.4781, 0.4171, 0.4242], ["N", 0.3792, 0.7908, 0.4298], ["Al", 0.9743, 0.4314, 0.4735], ["Al", 0.3031, 0.4425, 0.3703], ["Al", 0.5933, 0.2263, 0.6175], ["Al", 0.0387, 0.6721, 0.723], ["Al", 0.7009, 0.169, 0.4094], ["N", 0.6657, 0.5791, 0.3038], ["H", 0.3309, 0.9267, 0.2245], ["H", 0.9713, 0.803, 0.211], ["H", 0.6673, 0.9095, 0.2611], ["H", 0.2933, 0.214, 0.1851], ["H", 0.3617, 0.7686, 0.9156], ["H", 0.3212, 0.6152, 0.9278], ["H", 0.4406, 0.5015, 0.8844], ["H", 0.1117, 0.4235, 0.884]]}, "structure_after_r2scan": {"lattice_angstrom": [[11.424, 0.0, 0.0], [-5.712, 9.894, 0.0], [0.0, 0.0, 26.665]], "sites_fractional": [["W", 0.1421, 0.6743, 0.0565], ["Se", 0.8094, 0.3404, 0.9937], ["Se", 0.8095, 0.3399, 0.1193], ["W", 0.309, 0.0096, 0.0566], ["Se", 0.9758, 0.673, 0.9931], ["Se", 0.9764, 0.6749, 0.1189], ["W", 0.1426, 0.1732, 0.0558], ["Se", 0.8091, 0.8406, 0.9934], ["Se", 0.8123, 0.8432, 0.119], ["W", 0.3102, 0.51, 0.0562], ["Se", 0.9761, 0.1742, 0.9934], ["Se", 0.9771, 0.1736, 0.1192], ["W", 0.4781, 0.8427, 0.0572], ["Se", 0.1403, 0.5064, 0.9943], ["Se", 0.1427, 0.5079, 0.1192], ["W", 0.4778, 0.3421, 0.0563], ["Se", 0.1434, 0.0079, 0.9926], ["Se", 0.1405, 0.0059, 0.1185], ["W", 0.6458, 0.6744, 0.0576], ["Se", 0.3106, 0.3424, 0.9934], ["Se", 0.3095, 0.3437, 0.1171], ["W", 0.8098, 0.0081, 0.0562], ["Se", 0.4828, 0.6769, 0.9958], ["Se", 0.4772, 0.6749, 0.1198], ["W", 0.6428, 0.1742, 0.0564], ["Se", 0.3102, 0.8434, 0.9952], ["Se", 0.3093, 0.8419, 0.1192], ["W", 0.81, 0.5072, 0.0566], ["Se", 0.4764, 0.1751, 0.9936], ["Se", 0.4765, 0.175, 0.1194], ["W", 0.9765, 0.8407, 0.0553], ["Se", 0.6445, 0.5084, 0.9938], ["Se", 0.6441, 0.5069, 0.12], ["W", 0.9757, 0.3398, 0.0567], ["Se", 0.6428, 0.0079, 0.9936], ["Se", 0.6445, 0.0089, 0.1196], ["Al", 0.3401, 0.1548, 0.8222], ["N", 0.0057, 0.6709, 0.6532], ["N", 0.4036, 0.5428, 0.3113], ["N", 0.8566, 0.5026, 0.4938], ["N", 0.7972, 0.7814, 0.7516], ["N", 0.5063, 0.3169, 0.6482], ["N", 0.9451, 0.0979, 0.2747], ["N", 0.5877, 0.0585, 0.8207], ["Al", 0.9509, 0.1937, 0.4002], ["Al", 0.6371, 0.0822, 0.5318], ["Al", 0.8673, 0.3935, 0.3666], ["Al", 0.4274, 0.1612, 0.5095], ["Al", 0.4535, 0.926, 0.4731], ["N", 0.1002, 0.8461, 0.7477], ["N", 0.6175, 0.4982, 0.5576], ["N", 0.4553, 0.3125, 0.4773], ["N", 0.0283, 0.0842, 0.73], ["N", 0.0352, 0.8612, 0.4907], ["Al", 0.9769, 0.9082, 0.7552], ["N", 0.127, 0.438, 0.8458], ["Al", 0.7938, 0.6055, 0.2536], ["N", 0.8961, 0.1321, 0.8435], ["Al", 0.2172, 0.0457, 0.6228], ["Al", 0.8761, 0.553, 0.8264], ["N", 0.3333, 0.1615, 0.7449], ["N", 0.9052, 0.7809, 0.2372], ["Al", 0.209, 0.9253, 0.515], ["Al", 0.9537, 0.5058, 0.6268], ["N", 0.5903, 0.2142, 0.5448], ["Al", 0.879, 0.902, 0.2733], ["N", 0.5933, 0.0718, 0.6442], ["N", 0.1639, 0.0404, 0.4059], ["N", 0.307, 0.3754, 0.5609], ["N", 0.9128, 0.1584, 0.6522], ["Al", 0.4092, 0.9285, 0.8137], ["Al", 0.7906, 0.7689, 0.8259], ["Al", 0.4255, 0.515, 0.7282], ["N", 0.8694, 0.5503, 0.7471], ["N", 0.663, 0.5686, 0.4162], ["N", 0.6253, 0.8172, 0.3893], ["Al", 0.2195, 0.1827, 0.3626], ["N", 0.4648, 0.047, 0.3635], ["Al", 0.4732, 0.7023, 0.8467], ["N", 0.3578, 0.7426, 0.8097], ["N", 0.2559, 0.3983, 0.7563], ["N", 0.554, 0.4704, 0.7491], ["Al", 0.8059, 0.1471, 0.2933], ["N", 0.8013, 0.1221, 0.5601], ["Al", 0.501, 0.4351, 0.3057], ["Al", 0.7368, 0.6031, 0.7329], ["Al", 0.8169, 0.371, 0.7547], ["Al", 0.4558, 0.4162, 0.5265], ["N", 0.0133, 0.9332, 0.6262], ["Al", 0.2958, 0.9747, 0.4025], ["Al", 0.0805, 0.6666, 0.3963], ["Al", 0.94, 0.3048, 0.8267], ["N", 0.9021, 0.0503, 0.447], ["Al", 0.9831, 0.9152, 0.5553], ["N", 0.3499, 0.0045, 0.4698], ["Al", 0.5613, 0.6667, 0.6544], ["N", 0.9272, 0.34, 0.3097], ["Al", 0.5081, 0.2948, 0.7233], ["Al", 0.4876, 0.8763, 0.3783], ["N", 0.121, 0.5735, 0.4414], ["N", 0.25, 0.1503, 0.2093], ["Al", 0.2015, 0.2082, 0.7543], ["N", 0.6801, 0.3145, 0.3895], ["Al", 0.8997, 0.1455, 0.7257], ["Al", 0.7221, 0.013, 0.8233], ["N", 0.6381, 0.2475, 0.7426], ["Al", 0.199, 0.1913, 0.5589], ["Al", 0.0803, 0.9262, 0.3478], ["Al", 0.3239, 0.1122, 0.2626], ["N", 0.0307, 0.3394, 0.5235], ["Al", 0.7763, 0.9257, 0.351], ["N", 0.8995, 0.5734, 0.3787], ["N", 0.4178, 0.9291, 0.7325], ["Al", 0.5191, 0.2322, 0.3535], ["Al", 0.424, 0.9301, 0.6595], ["Al", 0.7136, 0.9288, 0.451], ["Al", 0.2565, 0.786, 0.301], ["Al", 0.6301, 0.2395, 0.8238], ["Al", 0.2019, 0.4581, 0.5512], ["Al", 0.1305, 0.1687, 0.249], ["N", 0.6549, 0.1317, 0.2653], ["Al", 0.6679, 0.831, 0.7538], ["N", 0.1618, 0.6111, 0.2746], ["Al", 0.8937, 0.7453, 0.6344], ["N", 0.1716, 0.3477, 0.2551], ["N", 0.2863, 0.9753, 0.8303], ["Al", 0.6674, 0.2952, 0.2575], ["N", 0.3278, 0.6269, 0.5269], ["Al", 0.2588, 0.3874, 0.8279], ["N", 0.9778, 0.9061, 0.8293], ["N", 0.6537, 0.8229, 0.8285], ["Al", 0.2747, 0.9793, 0.7288], ["N", 0.276, 0.9545, 0.6574], ["N", 0.3958, 0.5299, 0.4294], ["Al", 0.7159, 0.4033, 0.5404], ["N", 0.278, 0.082, 0.5558], ["N", 0.6462, 0.7652, 0.4931], ["Al", 0.3663, 0.744, 0.7412], ["N", 0.819, 0.4617, 0.2438], ["N", 0.3215, 0.7534, 0.6296], ["N", 0.7151, 0.6357, 0.6615], ["N", 0.1876, 0.611, 0.7186], ["Al", 0.5681, 0.4648, 0.8231], ["N", 0.7427, 0.5952, 0.8383], ["N", 0.4051, 0.3266, 0.3653], ["N", 0.0407, 0.0845, 0.5281], ["Al", 0.258, 0.5206, 0.2709], ["Al", 0.2977, 0.6221, 0.4548], ["N", 0.4359, 0.5175, 0.8478], ["N", 0.5074, 0.2884, 0.8398], ["N", 0.0903, 0.4595, 0.615], ["N", 0.5101, 0.7126, 0.7198], ["N", 0.1996, 0.2031, 0.8283], ["N", 0.1983, 0.1949, 0.633], ["Al", 0.042, 0.0073, 0.4586], ["Al", 0.5354, 0.7267, 0.3137], ["N", 0.3378, 0.6778, 0.8994], ["N", 0.729, 0.0147, 0.7454], ["O", 0.5999, 0.7365, 0.5915], ["N", 0.8655, 0.7307, 0.5643], ["Al", 0.197, 0.6366, 0.8477], ["N", 0.4407, 0.8216, 0.3132], ["Al", 0.3101, 0.7607, 0.5597], ["N", 0.6402, 0.0432, 0.4617], ["Al", 0.9808, 0.4849, 0.2667], ["N", 0.1785, 0.0806, 0.3046], ["Al", 0.1261, 0.4434, 0.7448], ["N", 0.4837, 0.9016, 0.5401], ["N", 0.9513, 0.3174, 0.7515], ["Al", 0.7856, 0.6536, 0.358], ["N", 0.7868, 0.0923, 0.3608], ["N", 0.1732, 0.8238, 0.359], ["N", 0.5033, 0.2722, 0.2829], ["Al", 0.6003, 0.0703, 0.7437], ["Al", 0.9624, 0.279, 0.5929], ["Al", 0.657, 0.4777, 0.6261], ["N", 0.8914, 0.8493, 0.345], ["N", 0.1515, 0.7676, 0.5548], ["N", 0.6973, 0.8544, 0.2845], ["Al", 0.0215, 0.0801, 0.8419], ["N", 0.7745, 0.4039, 0.6098], ["N", 0.383, 0.5131, 0.6581], ["Al", 0.5165, 0.7587, 0.5373], ["Al", 0.1716, 0.7872, 0.6266], ["N", 0.0585, 0.669, 0.8397], ["Al", 0.6956, 0.6839, 0.5474], ["Al", 0.7637, 0.4841, 0.4298], ["N", 0.8163, 0.3644, 0.828], ["Al", 0.2501, 0.578, 0.654], ["N", 0.8912, 0.3054, 0.424], ["Al", 0.053, 0.2815, 0.3061], ["Al", 0.0299, 0.0866, 0.6586], ["Al", 0.4971, 0.0038, 0.294], ["N", 0.1301, 0.2855, 0.3695], ["Al", 0.3574, 0.3541, 0.6306], ["N", 0.3321, 0.9513, 0.2612], ["Al", 0.1092, 0.845, 0.8224], ["Al", 0.9328, 0.151, 0.5088], ["Al", 0.9702, 0.6906, 0.5197], ["Al", 0.7441, 0.0721, 0.6253], ["Al", 0.5796, 0.6702, 0.4315], ["Al", 0.4831, 0.4161, 0.4244], ["N", 0.3851, 0.7911, 0.4302], ["Al", 0.9794, 0.4309, 0.4736], ["Al", 0.3095, 0.4419, 0.3703], ["Al", 0.5954, 0.2253, 0.6178], ["Al", 0.0415, 0.6714, 0.724], ["Al", 0.7073, 0.1687, 0.4098], ["N", 0.6736, 0.5777, 0.3032], ["H", 0.3352, 0.9276, 0.2244], ["H", 0.978, 0.8072, 0.2108], ["H", 0.6723, 0.9092, 0.2612], ["H", 0.3079, 0.2291, 0.1867], ["H", 0.3605, 0.7661, 0.917], ["H", 0.3186, 0.6117, 0.9279], ["H", 0.443, 0.5018, 0.8854], ["H", 0.1154, 0.4245, 0.8841]]}, "definitions": "The barrier for holes is the channel's valence edge less the insulator's, and that for electrons is the insulator's conduction edge less the channel's. By our own rule, the glass's valence edge passes over one filled level for every 20 anions, which in oxides usually puts it 0.2 to 0.7 eV under the highest, and with nitrogen can put it further. Its conduction edge passes over up to as many empty levels that are spread over fewer than ten atoms.", "run_times": ["r²SCAN and HSE06 on the channel in our DFT code, 2 runs (3 to 12 atoms): 24 to 45 s each on 16 vCPUs (AMD EPYC, Intel Xeon).", "melt, quench and vibrations of the glass with PET-MAD, 6 runs (142 atoms): 3,089 to 3,964 s each on 4 vCPUs (AMD EPYC).", "r²SCAN relaxation of the glass in our DFT code, 6 runs (142 atoms): 77 to 174 s each on 16 vCPUs (AMD EPYC, Intel Xeon).", "levels of the glass in our DFT code, once with HSE06 and twice with dielectric-dependent PBE0, 6 runs (142 atoms): 147 to 551 s each on 16 vCPUs (AMD EPYC, Intel Xeon).", "melt and quench of the film with PET-MAD, 16 runs (181 atoms): 1,094 to 1,761 s each on 4 vCPUs (Intel Xeon).", "relaxation of the sheet on the film with PET-MAD and D3, 16 runs (217 atoms): 174 to 1,073 s each on 4 vCPUs (AMD EPYC, Intel Xeon).", "r²SCAN+rVV10 relaxation of the stack in our DFT code, 16 runs (217 atoms): 68 to 181 s each on 16 vCPUs (AMD EPYC, Intel Xeon)."]}